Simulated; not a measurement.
{"formula": "SrZn3Ge2", "space_group": "C2/m", "property": "plasma frequency and Fermi velocity", "method": {"name": "r²SCAN", "program": "The DFT code and BoltzTraP2 26.3.1", "known_error": "In our tests on 28 metals, its plasma frequencies missed the measured ones by 13% in the median and were mostly too high, most of all in the magnets Fe and FeSn, at 1.7 and 2.6 times the measured."}, "notes": ["BoltzTraP2 interpolated the bands from 770 irreducible k-points. The sums over the Fermi surface are at 300 K, without spin–orbit coupling. The plasma frequency is Drude's, unscreened. All electrons are taken to have one mean free path λ, which isn't calculated. Correlations that make electrons heavier are left out."], "structure": {"cell": {"a": 16.233, "b": 4.157, "c": 7.667, "beta": 113.79}, "sites": [["Sr", "4i", 0.1459, 0, 0.0618], ["Zn", "4i", 0.0447, 0, 0.3924], ["Zn", "4i", 0.3193, 0, 0.5574], ["Zn", "4i", 0.406, 0, 0.3337], ["Ge", "4i", 0.1995, 0, 0.6883], ["Ge", "4i", 0.4849, 0, 0.82]], "relaxed_in": "r²SCAN", "starting_structure": "a calculated one from the Alexandria database"}, "values": {"plasma_frequency_eV": 2.95, "rms_fermi_velocity_1e5_m_per_s": 6.14, "resistivity_times_mean_free_path_1e-16_ohm_m2": 37.8, "lowest_plasma_frequency_eV": 1.91, "highest_plasma_frequency_eV": 3.7, "resistivity_times_mean_free_path_along_best_axis_1e-16_ohm_m2": 26.0, "resistivity_times_mean_free_path_along_worst_axis_1e-16_ohm_m2": 76.0}, "ground_state": {"method": "r²SCAN", "program": "dft", "energy_above_hull_meV_per_atom": 76, "magnetic_order": "none"}, "notes_on_the_results": {"notes": ["The plasma frequency is 3.70 eV along b, 2.97 at 15° from c and 1.91 at 15° from the normal to the bc plane, with a root mean square of 2.95. On their own k-mesh, these sums have 0.17 states per eV and atom at the Fermi level.", "The resistivity times λ is 26.0 × 10⁻¹⁶ Ω m² along b, 36.1 at 17° from c and 76.0 at 17° from the normal to the bc plane, with a harmonic mean of 37.8."]}, "run_times": {"this_property": ["r²SCAN single point with band energies, 5 runs (12 atoms, 200 k-points): from 12 s (bands at 112 k-points) to 51 s (bands at 770 k-points) on 16 vCPUs, summing to 2.1 min.", "BoltzTraP2, band interpolation and Boltzmann transport, 3 runs (12 atoms, 5 bands): from 3 s (112 irreducible k-points) to 5 s (770 irreducible k-points) on 4 vCPUs (Intel Xeon), summing to 12 s.", "Together these used 34 vCPU-minutes."]}}